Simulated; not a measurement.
{"title": "CH₃F breaking its C–F bond, on bare β-Ga₂O₃(010)", "sort": "an etchant's dissociation", "process": "chemical etching, by neutral molecules or atoms in a vacuum, with no ions, light or solvent", "equation": "the surface + CH₃F(g) → CH₃ (on 1 O) + F (on 2 Ga), with the surface's Ga85–O115 parted", "notation": "A star marks an atom that is bound to the rest of the solid, a dot a dangling bond, and (g) one molecule or atom in the gas.", "surface": "bare β-Ga₂O₃(010).", "molecules": ["CH₃F, fluoromethane"], "series": [{"series": "A molecule breaks one of its bonds on a bare surface (the surface: bare β-Ga₂O₃(010))", "what_changes": "the etchant", "here": "CH₃F"}, {"series": "A molecule breaks one of its bonds on a bare surface (the etchant: CH₃F)", "what_changes": "the surface and its site", "here": "bare β-Ga₂O₃(010)"}], "method": {"slab": "The slab was cut from the bulk crystal, with 6 planes, of which the lowest 2 are held. Its back is bare and relaxed. For this record DFT relaxed all but the 40 held atoms of the slab's 120 (Ga₄₈O₇₂), in a periodic cell of 11.59 by 12.21 Å at 104° (1.37 nm²) that is 25 Å high. The cell's sides and the held atoms' places were set beforehand, with our DFT code, another plane-wave PAW code.", "dft": "Plane-wave PAW DFT in VASP 6.6.1, with a cutoff of 500 eV, the Γ point alone, Gaussian smearing of 0.01 eV and a dipole correction. Each gas is one molecule in a box, at the same cutoff. The PAW datasets are VASP's C_GW_new, F_GW_new, Ga_d, H_GW and O_GW_new, whose projectors are applied in real space on slabs. Structures were converged on r²SCAN+rVV10's own forces, to 0.03 eV/Å unless a doubt says otherwise, by our optimiser, in which a learned potential only chooses the next point. Each energy is then a single point from a fresh start, with its total moment held at a whole number. Where a closed shell on a slab had orbitals that polarise easily, or a narrow gap, a start with opposed moments was tried too, and a triplet if that won, if the gap was narrow or, in r²SCAN+rVV10, if one atom had filled and empty levels close together. A molecule with a small gap was tried at other total moments. Other methods began from r²SCAN+rVV10's moments, and on a slab kept an open shell's total. The lowest state is given, and that search can miss a lower one. The values in HSE06-D3(BJ), rev-vdW-DF2 and RPBE are such single points on r²SCAN+rVV10's structures, and not those methods' own minima or saddles. RPBE has no dispersion term, so can put a state that dispersion binds, as it does a large adsorbed molecule, far too high. The values on a finer k-mesh are single points on the same structures. Short launches in RPBE start each run, seed its spins, and print the charges of r²SCAN+rVV10's orbitals, which they then hold still. Their energies and forces, of which VASP can warn, aren't used. HSE06's exact exchange is on VASP's coarser grid (PRECFOCK = Fast), which by an estimate puts about 1% of such cases off by 0.02 to 0.05 eV, or over 10% of a small value.", "search": "Paths were searched with the potential PET-MAD (PET-MAD-S 1.6, learned from r²SCAN without spin), with D3(BJ) added. From 16 choices of reacting atoms it relaxed 112 poses with the bonds half made, tried to climb from 16 of them to saddles, and drove the bonds from 10 other starts, and found 17 paths, repeats included. 6 of the lowest paths were then tried in DFT. The record gives one that runs downhill from the gas if there is one, and otherwise the lowest, preferring those without side reactions. Each saddle has a negative curvature in DFT, and was followed down on both sides. A lower path, or another reaction altogether, may exist. Any barrier between the gas and the path's start wasn't searched for in DFT. Beside those counts, a second search from 40 new starts, with another learned potential, offered DFT two further paths. The path that is given came from it. The lowest product was sought from poses of the whole gas, and then by 190 relaxations in another learned potential, with the fragments set down at random sites or as in like cases' products. DFT relaxed 4 of the forms that those searches gave. The times that are listed leave out those searches' runs on the potentials.", "zero_point_terms": "They are harmonic, from the vibrations of 13 atoms at and around the reacting bonds, with all the others held. DFT's are from central differences of 0.03 Å, which soften the turning of an X–H, so that a free H₂'s or HF's reads up to about 200i cm⁻¹. "}, "known_errors": ["This sort of step hasn't been checked against measurements. Where 17 saddles from the same search were set against experiments, mostly for small molecules on silicon and metals, r²SCAN+rVV10's energy from the gas was off by 0.38 eV on average (70% of their mean size), and too low in 16. These checks, and any counts of repeated searches, are from calculations in our DFT code, another code. The quickest 26 of 28 steps that were searched afresh in both codes had the same sort of outcome, though in one a search found only a part of the path. Their r²SCAN+rVV10 barriers and other energies differed by a mean 0.018 eV (under 2%), and by at most 0.05 eV but for two reaction energies (0.13 and 0.28 eV), whose searches probably found different products. The other 2 weren't compared.", "In a random 44 steps with a whole barrier, a harder search from another seed moved that by a mean 0.04 eV (3%), and lowered no highest saddle by over 0.05 eV, but in two it found only a barrier 0.3 or 0.5 eV (5 or 48%) higher. Of eight with a partial or stray path, it lowered one by 1.05 eV (75% of those barriers' mean). Of 11 with no barrier, it gave a saddle in one. ", "Energies are electronic ones, extrapolated to no smearing, with no zero-point, thermal or entropy terms and no spin–orbit coupling. They hold for this slab and coverage, and the slab's size wasn't varied for this case.", "The usual search tries only some starts, at nearby pairs of sites, so for a dissociation it can miss a much easier route, such as an attack from another side or by a farther atom."], "reacting_bonds": {"mechanism_searched": "One C–F bond parts. The halves were drawn towards open atoms of the surface, but are free to end anywhere, or to part further.", "site_and_mechanism": "with F drawn to Ga and C to O", "bonds_to_break": ["F125–C121"], "pairs_that_the_search_drew_together": ["Ga101–F125", "O115–C121"]}, "outcome": "One saddle was found on the path. The lowest product found with no other bond of the gas parted is another form of CH₃ (on 1 O) + F (on 2 Ga).", "values": [{"quantity": "barrier", "definition": "The energy of the saddle less that of the path's start.", "eV": {"r²SCAN+rVV10": 1.44, "HSE06-D3(BJ)": 1.67, "rev-vdW-DF2": 1.36, "RPBE": 1.49, "r²SCAN+rVV10 on a finer k-mesh": 1.44}, "agreement": "The slab's 3 methods with dispersion span 0.31 eV, or 22% of r²SCAN+rVV10's value.", "zero_point_term_to_add_eV": {"r²SCAN+rVV10": -0.08}}, {"quantity": "saddle's energy from the gas", "definition": "The energy of the saddle less that of the reactants apart. It's negative where the saddle lies below the gas's level.", "eV": {"r²SCAN+rVV10": 0.55, "HSE06-D3(BJ)": 0.92, "rev-vdW-DF2": 0.66, "RPBE": 1.28, "r²SCAN+rVV10 on a finer k-mesh": 0.56}, "agreement": "The slab's 3 methods with dispersion agree on the sign, and span 0.37 eV, or 67% of r²SCAN+rVV10's value. RPBE, without dispersion, has the same sign as r²SCAN+rVV10.", "zero_point_term_to_add_eV": {"r²SCAN+rVV10": -0.03}}, {"quantity": "reverse barrier", "definition": "The energy of the saddle less that of the path's end.", "eV": {"r²SCAN+rVV10": 2.66, "HSE06-D3(BJ)": 2.89, "rev-vdW-DF2": 2.54, "RPBE": 2.73, "r²SCAN+rVV10 on a finer k-mesh": 2.64}, "agreement": "The slab's 3 methods with dispersion span 0.35 eV, or 13% of r²SCAN+rVV10's value.", "zero_point_term_to_add_eV": {"r²SCAN+rVV10": -0.1}}, {"quantity": "adsorption energy", "definition": "The energy of the path's start less that of the reactants apart. It's negative where the gas binds, before it reacts. Only places near the reacting sites were searched.", "eV": {"r²SCAN+rVV10": -0.89, "HSE06-D3(BJ)": -0.74, "rev-vdW-DF2": -0.7, "RPBE": -0.21, "r²SCAN+rVV10 on a finer k-mesh": -0.88}, "agreement": "The slab's 3 methods with dispersion agree on the sign, and span 0.19 eV, or 21% of r²SCAN+rVV10's value. RPBE, without dispersion, has the same sign as r²SCAN+rVV10.", "zero_point_term_to_add_eV": {"r²SCAN+rVV10": 0.05}}, {"quantity": "reaction energy", "definition": "The energy of the path's end less that of the reactants apart. It's negative where the step releases energy. The product is the minimum in which this path ends, and may not be the lowest.", "eV": {"r²SCAN+rVV10": -2.11, "HSE06-D3(BJ)": -1.97, "rev-vdW-DF2": -1.88, "RPBE": -1.45, "r²SCAN+rVV10 on a finer k-mesh": -2.08}, "agreement": "The slab's 3 methods with dispersion agree on the sign, and span 0.23 eV, or 11% of r²SCAN+rVV10's value. RPBE, without dispersion, has the same sign as r²SCAN+rVV10.", "zero_point_term_to_add_eV": {"r²SCAN+rVV10": 0.07}}, {"quantity": "reaction energy to the lowest product found", "definition": "The energy of the same bond's splitting, to the lowest product of a separate search over sites and conformers, which a learned potential proposed and DFT relaxed. No path to that product was calculated. This case's series take this value. In it C121 is bonded to H124, H122, H123 and O110; F125 is bonded to Ga101 and Ga103.", "eV": {"r²SCAN+rVV10": -2.62, "HSE06-D3(BJ)": -2.46, "rev-vdW-DF2": -2.26, "RPBE": -1.53, "r²SCAN+rVV10 on a finer k-mesh": -2.6}, "agreement": "The slab's 3 methods with dispersion agree on the sign, and span 0.36 eV, or 14% of r²SCAN+rVV10's value. RPBE, without dispersion, has the same sign as r²SCAN+rVV10."}], "rate_constants": {"about": "log₁₀ of rates in s⁻¹ over one saddle at one site, by harmonic transition-state theory. Each takes its method's energies, and r²SCAN+rVV10's quantum vibrations of the atoms that the zero-point terms cover, with those under 50 cm⁻¹ raised to that. The spread is that of the methods with dispersion. It isn't the whole error, since tunnelling, other paths, anharmonic motion and the other atoms' entropy are left out. None is given where a barrier is too low for the theory, or from a molecule that the method binds by under 3kT. They haven't been checked against measurements, and aren't rates of growth or etching.", "tables": [{"of": "From the gas over the saddle. It's for a free site and an ideal gas at 1 Torr, and holds while adsorbed molecules mostly desorb again. None is given where they would mostly fill the site.", "rates": [{"celsius": 250, "log10_per_second": {"r²SCAN+rVV10": -3.7, "HSE06-D3(BJ)": -7.3, "rev-vdW-DF2": -4.7, "RPBE": -10.7}, "spread_in_decades": 3.6}, {"celsius": 600, "log10_per_second": {"r²SCAN+rVV10": -1.3, "HSE06-D3(BJ)": -3.4, "rev-vdW-DF2": -1.9, "RPBE": -5.5}, "spread_in_decades": 2.1}]}, {"of": "From the path's start over the saddle. The molecule can desorb instead, so this doesn't rank gases by how readily they react.", "rates": [{"celsius": 25, "log10_per_second": {"r²SCAN+rVV10": -11.2, "HSE06-D3(BJ)": -15.0, "rev-vdW-DF2": -9.9, "RPBE": -12.0}, "spread_in_decades": 5.1}, {"celsius": 250, "log10_per_second": {"r²SCAN+rVV10": -1.3, "HSE06-D3(BJ)": -3.5, "rev-vdW-DF2": -0.5, "RPBE": -1.8}, "spread_in_decades": 3.0}, {"celsius": 600, "log10_per_second": {"r²SCAN+rVV10": 4.1, "HSE06-D3(BJ)": 2.7, "rev-vdW-DF2": 4.5, "RPBE": null}, "spread_in_decades": 1.8}]}, {"of": "Backwards from the path's end over the saddle.", "rates": [{"celsius": 25, "log10_per_second": {"r²SCAN+rVV10": -31.0, "HSE06-D3(BJ)": -34.9, "rev-vdW-DF2": -29.1, "RPBE": -32.3}, "spread_in_decades": 5.8}, {"celsius": 250, "log10_per_second": {"r²SCAN+rVV10": -12.2, "HSE06-D3(BJ)": -14.4, "rev-vdW-DF2": -11.1, "RPBE": -13.0}, "spread_in_decades": 3.3}, {"celsius": 600, "log10_per_second": {"r²SCAN+rVV10": -2.2, "HSE06-D3(BJ)": -3.5, "rev-vdW-DF2": -1.5, "RPBE": -2.6}, "spread_in_decades": 2.0}]}]}, "states": {"about": "All of these are r²SCAN+rVV10's, unless a key names another method. An atom's number is its place in the cell, and a bonded neighbour is any atom within about 1.3 times the sum of the covalent radii, which at a saddle can be a mere contact. Energies count from the surface before the step, with any arriving gas far away. An imaginary wavenumber is from DFT's curvature along a direction that the optimiser's model gave, so its size is roughly a lower limit. Stiff vibrations are the harmonic ones above 1300 cm⁻¹, of the atoms around the reacting bonds alone. A slab's gap and edges are those of the whole thin slab at its k-points, surface states and underside included, so they aren't the material's own. Where a molecule has no bound empty level, its LUMO is a state of its box. The dipole is the whole cell's, and is positive where its positive end is on top. Bader's charges are from VASP's smooth valence density, in basins that critic2 found, and in tests lay up to 0.23 e from those of our DFT code (about 6% of Si's, and 10% of H's). ", "in_order": [{"state": "the surface before the step", "is": "a minimum", "bonded_neighbours_Å": {"Ga101": "O110 1.73, O113 1.80, O99 1.84", "O115": "Ga103 1.80, Ga107 1.88, Ga85 2.13"}, "bader_charges_e": {"Ga101": 1.8, "O115": -1.23}, "gap_eV": {"r²SCAN+rVV10": 1.87, "HSE06-D3(BJ)": 3.06}, "band_edges_from_the_vacuum_eV": {"r²SCAN+rVV10": {"highest_filled": -6.44, "lowest_empty": -4.57}, "HSE06-D3(BJ)": {"highest_filled": -7.21, "lowest_empty": -4.16}}, "dipole_e_Å": -0.03}, {"state": "the arriving gas", "is": "a molecule of CH₃F", "lengths_Å": {"F125–C121": 1.39}, "stiff_vibrations_per_cm": [1467, 1481, 1483, 3018, 3108, 3110], "bonded_neighbours_Å": {"C121": "H124 1.09, H122 1.09, H123 1.09, F125 1.39", "F125": "C121 1.39"}, "bader_charges_e": {"C121": 0.56, "F125": -0.67}, "homo_lumo_gap_eV": {"r²SCAN+rVV10": 8.3, "HSE06-D3(BJ)": 9.04}}, {"state": "the path's start", "is": "a minimum", "energy_eV": -0.89, "lengths_Å": {"F125–C121": 1.45, "Ga101–F125": 2.06, "O115–C121": 3.61}, "stiff_vibrations_per_cm": [1440, 1458, 1489, 3053, 3170, 3191], "bonded_neighbours_Å": {"Ga101": "O110 1.75, O113 1.81, O99 1.85, F125 2.06", "O115": "Ga103 1.80, Ga107 1.88, Ga85 2.16", "C121": "H123 1.09, H122 1.09, H124 1.09, F125 1.45", "F125": "C121 1.45, Ga101 2.06"}, "bader_charges_e": {"Ga101": 1.88, "O115": -1.23, "C121": 0.36, "F125": -0.68, "sum over the atoms from the gas": 0.03}, "gap_eV": {"r²SCAN+rVV10": 1.89, "HSE06-D3(BJ)": 3.07}, "dipole_e_Å": 0.46}, {"state": "the saddle", "is": "a saddle", "energy_eV": 0.55, "lengths_Å": {"F125–C121": 2.1, "Ga101–F125": 2.09, "O115–C121": 2.3}, "imaginary_wavenumber_per_cm": 435, "stiff_vibrations_per_cm": [1413, 1451, 2963, 3212, 3280], "bonded_neighbours_Å": {"Ga101": "O110 1.77, O113 1.82, O99 1.85, F125 2.09", "O115": "Ga103 1.86, Ga107 1.87, Ga85 2.28", "C121": "H124 1.08, H123 1.08, H122 1.09", "F125": "Ga103 2.04, Ga101 2.09"}, "bader_charges_e": {"Ga101": 1.88, "O115": -1.18, "C121": -0.04, "F125": -0.71, "sum over the atoms from the gas": -0.08}, "gap_eV": {"r²SCAN+rVV10": 0.69, "HSE06-D3(BJ)": 1.8}, "dipole_e_Å": 0.65, "other_bonds_since_the_reactants": "Ga103–F125 formed"}, {"state": "the path's end", "is": "a minimum", "energy_eV": -2.11, "lengths_Å": {"F125–C121": 2.82, "Ga101–F125": 1.98, "O115–C121": 1.46}, "stiff_vibrations_per_cm": [1455, 1474, 1502, 3034, 3124, 3158], "bonded_neighbours_Å": {"Ga101": "O110 1.77, O113 1.83, O99 1.87, F125 1.98", "O115": "C121 1.46, Ga107 1.87, Ga103 1.98", "C121": "H124 1.09, H122 1.09, H123 1.09, O115 1.46", "F125": "Ga103 1.92, Ga101 1.98"}, "bader_charges_e": {"Ga101": 1.92, "O115": -1.2, "C121": 0.39, "F125": -0.74, "sum over the atoms from the gas": -0.15}, "gap_eV": {"r²SCAN+rVV10": 1.87, "HSE06-D3(BJ)": 3.05}, "dipole_e_Å": 0.23, "other_bonds_since_the_reactants": "Ga103–F125 formed, and Ga85–O115 parted"}]}, "structures": {"about": "Positions in Å of the reacting groups and the atoms that hold them, with the vacuum along +z. The minima and saddles are r²SCAN+rVV10's. The slab is periodic in its plane, so two bonded atoms may be printed a cell apart.", "the path's start": "Ga85 4.47 -1.89 12.32; O99 4.23 0.04 12.25; Ga101 4.33 1.30 13.60; Ga103 1.43 -1.46 13.46; Ga107 2.87 -4.15 13.42; O110 5.95 1.89 13.86; O113 2.82 2.29 13.74; O115 2.97 -2.31 13.82; C121 4.83 -0.34 16.21; H122 5.04 -1.33 15.82; H123 4.34 -0.32 17.18; H124 5.69 0.32 16.17; F125 3.85 0.23 15.30", "the saddle": "Ga85 4.51 -1.92 12.26; O99 4.21 -0.01 12.22; Ga101 4.15 1.15 13.65; Ga103 1.57 -1.15 13.67; Ga107 2.84 -4.17 13.39; O110 5.79 1.73 13.94; O113 2.76 2.32 13.73; O115 2.96 -2.37 13.87; C121 3.75 -1.67 15.91; H122 4.64 -1.94 15.33; H123 3.02 -2.42 16.15; H124 3.75 -0.78 16.52; F125 2.91 -0.10 14.79", "the path's end": "Ga85 4.60 -1.90 12.14; O99 4.21 -0.03 12.17; Ga101 4.11 1.05 13.69; Ga103 1.54 -1.14 13.81; Ga107 2.79 -4.29 13.43; O110 5.75 1.68 13.95; O113 2.77 2.30 13.69; O115 2.63 -2.69 14.39; C121 3.23 -2.73 15.72; H122 4.32 -2.82 15.60; H123 2.82 -3.58 16.26; H124 3.00 -1.81 16.25; F125 2.89 -0.12 14.71"}, "run_times": ["search for the step's paths with the learned potential PET-MAD and D3(BJ) (125 atoms): 1,565 s on 16 vCPUs (AMD EPYC).", "starts for a second search with the learned potential PET-MAD and D3(BJ) (125 atoms): 339 s on 8 vCPUs (AMD EPYC).", "searches for saddles and their ends with a learned potential, and not DFT (125 atoms): 42 s on one shared H100.", "single points on a second search's paths with the learned potential PET-MAD and D3(BJ) (125 atoms): 78 s on 4 vCPUs (Intel Xeon).", "r²SCAN+rVV10 relaxation in VASP, with the learned potential PET-MAD choosing the steps, 8 runs (120 to 125 atoms): 847 to 2,500 s each on 32 vCPUs (AMD EPYC, Intel Xeon).", "r²SCAN+rVV10 single point in VASP, after a rough start in RPBE, 16 runs (120 to 125 atoms): 521 to 2,823 s each on 32 vCPUs (AMD EPYC, Intel Xeon).", "r²SCAN+rVV10 relaxation of a molecule in VASP, with the learned potential PET-MAD choosing the steps (5 atoms): 391 s on 8 vCPUs (AMD EPYC).", "r²SCAN+rVV10 single point of a molecule in VASP, after a rough start in RPBE, 2 runs (5 atoms): 46 to 122 s each on 8 vCPUs (AMD EPYC).", "r²SCAN+rVV10 search for saddles and their ends in VASP, with the learned potential PET-MAD choosing the steps (125 atoms): 53,791 s on 32 vCPUs (AMD EPYC).", "rev-vdW-DF2 single point in VASP, after a rough start in RPBE, 5 runs (120 to 125 atoms): 616 to 7,431 s each on 16 vCPUs (AMD EPYC, Intel Xeon).", "RPBE single point in VASP, after a rough start in RPBE, 5 runs (120 to 125 atoms): 455 to 5,178 s each on 16 vCPUs (AMD EPYC, Intel Xeon).", "HSE06-D3(BJ) single point in VASP, after a rough start in RPBE, 5 runs (120 to 125 atoms): 1,355 to 1,853 s each on 32 vCPUs (AMD EPYC, Intel Xeon).", "rev-vdW-DF2 single point of a molecule in VASP, after a rough start in RPBE (5 atoms): 35 s on 8 vCPUs (AMD EPYC).", "RPBE single point of a molecule in VASP, after a rough start in RPBE (5 atoms): 16 s on 8 vCPUs (AMD EPYC).", "HSE06-D3(BJ) single point of a molecule in VASP, after a rough start in RPBE (5 atoms): 29 s on 8 vCPUs (AMD EPYC).", "r²SCAN+rVV10 force constants by finite differences in VASP, 4 runs (120 to 125 atoms): 8,477 to 20,164 s each on 32 vCPUs (AMD EPYC, Intel Xeon).", "r²SCAN+rVV10 force constants by finite differences in VASP (5 atoms): 581 s on 8 vCPUs (AMD EPYC)."]}